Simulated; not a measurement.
{"formula": "In2O(PO4)", "space_group": "P-1", "property": "elastic stiffness", "method": {"name": "r²SCAN, from the stresses under strains of about 1% with the atoms relaxed, at 0 K", "program": "dft", "known_error": "In our tests of r²SCAN on semiconductors and insulators without moments, the bulk modulus was typically 6% from the measured one (167 crystals), and the shear modulus 4%, mostly too high (57)."}, "notes": ["The constants are the independent ones, in Voigt's notation, with x along a and y in the plane of a and b.", "The first three moduli are a polycrystal's, as Hill's means of Reuss's and Voigt's bounds, and they give the sound speeds and the Debye temperature. The hydrostatic bulk modulus is a single crystal's, in the limit of zero pressure. The minimum conductivity is Cahill's estimate of what vibrations alone would carry in the same solid fully disordered, at high temperature, and isn't the crystal's.", "An elastically stable crystal can still have unstable vibrations.", "The remaining notes are on the crystal's structure and ground state.", "The gap in r²SCAN is typically 20 to 30% too narrow, by our tests."], "values": {"bulk_modulus_GPa": 98.4, "shear_modulus_GPa": 51.9, "young_modulus_GPa": 133, "poisson_ratio": 0.28, "elastically_stable": true, "elastic_constants_GPa": {"C11": 172, "C12": 65.0, "C13": 62.6, "C22": 235, "C23": 53.9, "C33": 152, "C44": 48.9, "C55": 57.2, "C66": 42.6, "C14": 10.0, "C15": -3.6, "C16": -2.4, "C24": 13.5, "C25": -0.2, "C26": -5.2, "C34": 17.7, "C35": 0.0, "C36": 11.5, "C45": 5.7, "C46": -5.9, "C56": 9.4}, "density_g_per_cm3": 5.64, "hydrostatic_bulk_modulus_GPa": 94.4, "bulk_modulus_bounds_GPa": [94.4, 102], "shear_modulus_bounds_GPa": [49.0, 54.8], "universal_anisotropy_index": 0.67, "bulk_over_shear_modulus": 1.89, "young_moduli_along_x_y_z_GPa": [137, 201, 116], "linear_compressibilities_along_x_y_z_per_TPa": [3.34, 2.38, 4.87], "longitudinal_sound_speed_km_per_s": 5.45, "transverse_sound_speed_km_per_s": 3.04, "mean_sound_speed_km_per_s": 3.38, "debye_temperature_K": 433, "minimum_lattice_thermal_conductivity_W_per_m_K": 1.2}, "structure": {"cell": {"a": 5.259, "b": 6.368, "c": 6.832, "alpha": 107.64, "beta": 109.26, "gamma": 95.76}, "sites": [["In", "2i", 0.0693, 0.2878, 0.0127], ["In", "2i", 0.3332, 0.8689, 0.7297], ["P", "2i", 0.334, 0.3195, 0.6042], ["O", "2i", 0.1014, 0.3064, 0.3896], ["O", "2i", 0.2085, 0.1752, 0.7112], ["O", "2i", 0.2559, 0.9865, 0.0359], ["O", "2i", 0.4216, 0.7674, 0.4375], ["O", "2i", 0.4434, 0.5639, 0.7749]], "relaxed_in": "r²SCAN", "starting_structure": "a measured one from the Crystallography Open Database"}, "ground_state": {"method": "r²SCAN", "program": "dft", "energy_above_hull_meV_per_atom": 0, "magnetic_order": "none"}, "run_times": {"this_property": ["r²SCAN relaxation in a fixed cell for the elastic constants, 13 runs (16 atoms, 96 k-points): from 10 s (2 steps) to 23 s (6 steps) on 16 vCPUs (AMD EPYC), summing to 3.6 min."]}}